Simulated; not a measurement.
{"formula": "Rb3KTl2I6", "space_group": "C2/m", "property": "refractive index and optical absorption", "method": {"name": "r²SCAN+rVV10 by independent particles, moved to HSE06's gap, without excitons, local fields, phonons or spin–orbit coupling", "program": "dft", "known_error": "In our tests on 54 crystals with direct gaps over 1.2 eV, it missed the refractive index measured below the gap by 3% on average, while Abbe numbers were about a quarter too high, and absorption near the edge was often only half the measured."}, "notes": ["If p, d or f levels of Tl and I form a band edge, spin–orbit coupling mixes them, which can shrink the spread between polarisations.", "The onsets share the error of HSE06's gap. In our tests on ten halides of Tl or Pb, HSE06 without spin–orbit coupling missed the measured gap by 0.3 eV on average, either way.", "In our tests on five halides of Tl or Pb, HSE06's gap with the coupling was 0.4 to 1.0 eV narrower than the measured one.", "Coordinates of k are in the reciprocal axes of the conventional cell.", "The remaining notes are on the crystal's structure and ground state.", "Without spin–orbit coupling, the gap in r²SCAN+rVV10 of a halide of Tl or Pb is typically about 10% too narrow.", "With spin–orbit coupling a gap in r²SCAN+rVV10 is usually too narrow, so it needn't be nearer the real one than the gap without."], "caution": "Some of these results are doubtful; see the notes after them.", "structure": {"cell": {"a": 8.744, "b": 15.143, "c": 8.743, "beta": 109.47}, "sites": [["Rb", "2a", 0, 0, 0], ["Rb", "4g", 0, 0.3322, 0], ["K", "2d", 0, 0.5, 0.5], ["Tl", "4h", 0, 0.1662, 0.5], ["I", "4i", 0.247, 0, 0.739], ["I", "8j", 0.2455, 0.3336, 0.7377]], "relaxed_in": "r²SCAN+rVV10", "starting_structure": "a calculated one from the Alexandria database"}, "values": {"refractive_index_at_long_wavelengths": 1.9, "electronic_permittivity": 3.61, "refractive_index_at_589_nm": 1.97, "refractive_index_at_589_nm_by_polarisation": {"perpendicular to the ab plane": 1.96, "along b": 1.97, "along a": 1.97}, "birefringence_at_long_wavelengths": 0.012, "birefringence_at_589_nm": 0.016, "abbe_number": 18, "onset_of_direct_absorption_at_1_per_μm_eV": 4.31, "onset_above_band_gap_eV": 0.11, "onset_of_direct_absorption_at_10_per_μm_eV": 4.66, "direct_absorption_at_589_nm_per_μm": 0, "efficiency_of_an_ideal_solar_cell_0.5_μm_thick_by_direct_absorption_percent": 0.0}, "ground_state": {"method": "r²SCAN+rVV10", "program": "dft", "energy_above_hull_meV_per_atom": 11, "magnetic_order": "none"}, "notes_on_the_results": {"notes": ["Every transition is moved up by 0.42 eV, which makes the least direct gap 4.20 eV, as in HSE06. That is also its band gap.", "The transition across r²SCAN+rVV10's least direct gap, at the zone-boundary point k = (0, 0, 0.5), is allowed: its Kane energy 2|p|²/m is 1.02 eV, as a mean over polarisations.", "Some polarisation reaches 1 per μm at 4.21 eV, and at 4.53 eV all of them do, a spread of 0.31 eV. The first polarisation lies perpendicular to the ab plane and the last along b, 90° apart.", "Up to 11 eV, the mean ε₂, smoothed by 0.1 eV, has a peak of 8.5 at 5.6 eV.", "Spin–orbit coupling, which is left out, narrows the least direct gap by 0.37 eV, and may move the onsets by as much."]}, "run_times": {"this_property": ["HSE06 single point with band energies (12 atoms, 12 k-points, bands at 4 k-points): 32 s on 16 vCPUs (Intel Xeon).", "r²SCAN+rVV10 single point with independent-particle optics (12 atoms, 32 k-points, 16-point k-mesh for the optics, 172 bands, k·p interpolation between the k-points): 2.1 min on 4 vCPUs (Intel Xeon).", "r²SCAN+rVV10 single point with independent-particle optics (12 atoms, 32 k-points, 1 k-point for the optics, 40 empty bands): 70 s on 4 vCPUs (Intel Xeon).", "Together these used 22 vCPU-minutes."]}}